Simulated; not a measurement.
{"formula": "BaCu4S3", "space_group": "Cmcm", "property": "band gap under pressure", "method": {"name": "r²SCAN, from cells of slightly less and more volume with the shape and atoms relaxed, at 0 K", "program": "dft", "known_error": "In our tests of r²SCAN on nine mostly stiff crystals without moments, the gap's dE/d ln V was on average 1.0 eV from the measured one and its dE/dP 7 meV per GPa, though a soft crystal's error per GPa can be many times that."}, "notes": ["The remaining notes are on the crystal's structure and ground state.", "r²SCAN puts Cu's and Ag's filled d levels too high, so such a compound's gap is typically 0.6 to 1.1 eV too narrow, and can close."], "caution": "Some of these results are doubtful; see the notes after them.", "structure": {"cell": {"a": 3.93, "b": 14.476, "c": 10.099}, "sites": [["Ba", "4c", 0, 0.2544, 0.25], ["Cu", "8f", 0, 0.092, 0.5218], ["Cu", "8f", 0, 0.5026, 0.1267], ["S", "4c", 0, 0.9422, 0.25], ["S", "8f", 0, 0.3504, 0.5513]], "relaxed_in": "r²SCAN", "starting_structure": "a measured one from the Crystallography Open Database"}, "values": {"gap_slope_with_pressure_meV_per_GPa": -36.6, "gap_slope_with_log_volume_eV": 2.48, "least_direct_gap_slope_with_log_volume_eV": 1.28, "hydrostatic_bulk_modulus_GPa": 67.7}, "ground_state": {"method": "r²SCAN", "program": "dft", "energy_above_hull_meV_per_atom": 9, "band_gap_eV": 0.19, "magnetic_order": "none"}, "notes_on_the_results": {"notes": ["With 1% less and more volume (steps of 0.01 in ln V), and the shape and atoms relaxed, the pressure changes by +0.69 and −0.66 GPa, which is a bulk modulus of 67.7 GPa. Each 1% of volume changes a by 0.21%, b by 0.53% and c by 0.26%.", "The r²SCAN gap changes by −26 meV when squeezed and by +23 meV when stretched, so dE/d ln V is 2.48 eV and dE/dP is −36.6 meV per GPa.", "The least direct gap changes by −14 meV when squeezed and by +12 meV when stretched, so its dE/d ln V is 1.28 eV and its dE/dP is −18.9 meV per GPa.", "Its elastic constants didn't settle whether the structure is mechanically stable, and these results are for it with its symmetry kept."]}, "run_times": {"this_property": ["r²SCAN relaxation in a fixed cell, 8 runs (16 atoms, 144 k-points): from 10 s (1 step) to 27 s (4 steps) on 16 vCPUs (AMD EPYC), summing to 2.5 min.", "r²SCAN single point with band energies, 3 runs (16 atoms, 96 k-points, bands at 99 k-points): 13 to 16 s each on 16 vCPUs (AMD EPYC), summing to 45 s.", "Together these used 51 vCPU-minutes."]}}